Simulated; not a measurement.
{"formula": "GaAlAs2", "space_group": "R3m", "property": "Seebeck coefficient against doping and temperature", "of": {"carriers": "electrons"}, "method": {"name": "Boltzmann equation at a constant relaxation time, on r²SCAN's bands with spin–orbit coupling", "program": "The DFT code and BoltzTraP2 26.3.1"}, "notes": ["BoltzTraP2 interpolated the bands from 268 k-points that symmetry leaves distinct, and misses further points near the edges by about 1 meV.", "Each mass is that of one parabolic band with as many electrons and the same conductivity or Seebeck coefficient.", "The values without an axis are for grains of all orientations side by side.", "While one sign of carrier conducts, the coefficient depends on how the relaxation time changes with energy, and not on its length. The second set of values has scattering in proportion to the density of states, which in doped crystals missed measurements by more, nearly always falling short, and sometimes had the wrong sign.", "Doping only moves the Fermi level in the static crystal's bands, which is crude at 10²¹ per cm³. Phonon drag and polarons are left out, and whether the crystal can be so doped or so heated isn't calculated.", "The remaining notes are on the crystal's structure and ground state.", "The gap in r²SCAN is typically 20 to 30% too narrow, by our tests."], "caution": "Some of these results are doubtful; see the notes after them.", "values": {"net_doping_per_cm3": [1e+18, 1e+19, 1e+20, 1e+21], "seebeck_coefficient_microvolt_per_K": {"300 K": [-201, -69, -73, null], "600 K": [-311, -160, -134, null], "900 K": [-440, -274, -193, null]}, "seebeck_coefficient_with_scattering_by_density_of_states_microvolt_per_K": {"300 K": [-150, -29, 54, null], "600 K": [-232, -67, 49, null], "900 K": [-305, -123, 12, null]}, "seebeck_coefficient_by_axis_microvolt_per_K": {"a": {"300 K": [-203, -70, -67, null], "600 K": [-311, -158, -126, null], "900 K": [-435, -267, -184, null]}, "c": {"300 K": [-196, -62, -92, null], "600 K": [-310, -170, -158, null], "900 K": [-461, -300, -217, null]}}, "conductivity_over_relaxation_time_1e18_per_ohm_m_s": {"300 K": [0.28, 2.3, 13, null], "600 K": [0.24, 2.0, 12, null], "900 K": [0.17, 1.6, 11, null]}, "conductivity_over_relaxation_time_by_axis_1e18_per_ohm_m_s": {"a": {"300 K": [0.32, 2.8, 14, null], "600 K": [0.28, 2.4, 13, null], "900 K": [0.2, 1.8, 12, null]}, "c": {"300 K": [0.18, 1.4, 9.4, null], "600 K": [0.15, 1.2, 8.8, null], "900 K": [0.11, 1.1, 8.4, null]}}, "undoped_seebeck_coefficient_microvolt_per_K": {"900 K": -418}, "undoped_seebeck_coefficient_with_scattering_by_density_of_states_microvolt_per_K": {"900 K": -682}, "undoped_seebeck_coefficient_by_axis_microvolt_per_K": {"a": {"900 K": -450}, "c": {"900 K": -315}}, "undoped_conductivity_over_relaxation_time_1e18_per_ohm_m_s": {"900 K": 0.0022}, "undoped_conductivity_over_relaxation_time_by_axis_1e18_per_ohm_m_s": {"a": {"900 K": 0.0025}, "c": {"900 K": 0.0016}}, "undoped_carriers_of_each_sign_per_cm3": {"900 K": 9600000000000000.0}, "fermi_level_above_the_conduction_band_bottom_eV": {"300 K": [0.02, 0.15, 0.36, null], "600 K": [-0.04, 0.12, 0.32, null], "900 K": [-0.15, 0.04, 0.27, null]}, "conductivity_mass_in_electron_masses": {"300 K": [0.1, 0.12, 0.22, null], "600 K": [0.12, 0.14, 0.24, null], "900 K": [0.16, 0.18, 0.26, null]}, "seebeck_mass_in_electron_masses": {"300 K": [0.097, 0.11, 0.54, null], "600 K": [0.12, 0.16, 0.56, null], "900 K": [0.22, 0.28, 0.65, null]}, "highest_power_factor_over_relaxation_time_1e10_W_per_m_K2_s": {"300 K": 11, "600 K": 43, "900 K": 87}, "doping_at_that_power_factor_per_cm3": {"300 K": 5e+20, "600 K": 5e+20, "900 K": 6e+20}, "seebeck_coefficient_at_that_power_factor_microvolt_per_K": {"300 K": -52, "600 K": -96, "900 K": -128}, "with_a_coefficient_of_at_least_100_microvolt_per_K": {"highest_power_factor_over_relaxation_time_1e10_W_per_m_K2_s": {"300 K": 1.2, "600 K": 40}, "doping_at_that_power_factor_per_cm3": {"300 K": 3e+18, "600 K": 4e+20}, "seebeck_coefficient_at_that_power_factor_microvolt_per_K": {"300 K": -134, "600 K": -101}}, "gap_of_these_bands_eV": 1.24}, "structure": {"cell": {"a": 4.012, "c": 19.652}, "sites": [["Ga", "3a", 0, 0, 0], ["Al", "3a", 0, 0, 0.4995], ["As", "3a", 0, 0, 0.125], ["As", "3a", 0, 0, 0.6247]], "relaxed_in": "r²SCAN", "starting_structure": "a calculated one from the Materials Project"}, "ground_state": {"method": "r²SCAN", "program": "dft", "energy_above_hull_meV_per_atom": 3, "magnetic_order": "none"}, "notes_on_the_results": {"notes": ["The bands have a gap of 1.24 eV, against a gap of 1.34 eV without spin–orbit coupling.", "Within 0.3 eV of their bottom, the conduction bands have minima at Γ (one valley).", "The undoped values hang on the gap, and the coefficient above all on the assumption that electrons and holes have the same relaxation time. At 900 K they hold only for a perfect crystal, since a real one's defects can outnumber so few carriers. At 300 and 600 K the gap is too wide for the sums to give them.", "A null Seebeck coefficient at one doping is where the Fermi level would lie over 0.5 eV beyond the gap, which wasn't calculated.", "The highest power factor is sought among the dopings of 10¹⁷ to 10²¹ per cm³ that give the coefficient the carriers' own sign, and leave the Fermi level within 0.5 eV of the gap. At 300, 600 and 900 K it is still rising at one of those limits. At 300 and 600 K its coefficient is under 100 μV/K in size, so the carriers' own conduction of heat would leave a poor thermoelectric."], "on_the_method": {"known_error": "In our only tests with gaps over 1 eV in r²SCAN, on three oxides and TiCoSb, whose gaps reach 2.2 eV, it fell short of all 14 measured coefficients, typically by a third."}}, "run_times": {"this_property": ["r²SCAN+SOC single point with band energies, 3 runs (4 atoms, 108 k-points): from 11 s (bands at 22 k-points) to 17 s (bands at 82 k-points) on 4 vCPUs (AMD EPYC), summing to 45 s.", "r²SCAN+SOC single point with band energies (4 atoms, 108 k-points, bands at 138 k-points): 10 s on 16 vCPUs (AMD EPYC).", "BoltzTraP2, band interpolation and Boltzmann transport (4 atoms, 12 bands, 268 irreducible k-points): 33 s on 4 vCPUs (AMD EPYC).", "BoltzTraP2, band interpolation and search for valleys (4 atoms, 12 bands, 268 irreducible k-points): 30 s on 4 vCPUs (AMD EPYC).", "Together these used 9.9 vCPU-minutes."]}}